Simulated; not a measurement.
{"formula": "CaSeO4", "space_group": "Cmce", "property": "vacancy", "of": {"defect": "Ca vacancy", "charge": 0}, "method": {"name": "r²SCAN supercell, relaxed in a fixed cell", "program": "dft", "known_error": "In 25 pure metals the vacancy's energy was 0.3 eV from the measured one on average and up to 1.1 eV off, and five vacancies other than O's in compounds with a gap were 0.2 to 1.1 eV too low; no alloy or metallic compound was checked, and of magnetic compounds only two oxides, whose O vacancies were 0.3 and 0.9 eV too high."}, "notes": ["It is in a supercell of 96 atoms that repeats every 10.3 Å.", "In the compound the chemical potential of Ca is at most its element's, and wherever it is lower, the vacancy costs less by as much.", "Only the neutral defect was calculated, though in a crystal with a gap a charged one may cost less.", "The remaining notes are on the crystal's structure and ground state.", "The gap in r²SCAN is typically 20 to 30% too narrow, by our tests."], "caution": "Some of these results are doubtful; see the notes after them.", "structure": {"cell": {"a": 7.204, "b": 14.414, "c": 6.376}, "sites": [["Ca", "8f", 0, 0.1247, 0.1204], ["Se", "8f", 0, 0.1233, 0.6165], ["O", "8f", 0, 0.0389, 0.7899], ["O", "8f", 0, 0.2184, 0.759], ["O", "16g", 0.1786, 0.1192, 0.4563]], "relaxed_in": "r²SCAN", "starting_structure": "a calculated one from the Materials Project"}, "values": {"formation_energy_with_its_atom_put_in_its_element_eV": 12.56, "the_same_with_no_atom_moved_eV": 12.91, "element_as": "fcc Ca (space group Fm-3m)", "change_of_net_moment_muB": 2.0}, "ground_state": {"method": "r²SCAN", "program": "dft", "energy_above_hull_meV_per_atom": 0, "magnetic_order": "none"}, "notes_on_the_results": {"notes": ["Those differ slightly, which adds to the error of any difference between the runs, and can by itself fail a check.", "Relaxing moves the nearest atoms: 8 O by between 0.12 Å inwards and 0.21 Å outwards. The distances that shorten by 0.4 Å or more, to under 3.6 Å, are 1 O–Se from 3.58 to 3.17 Å, 1 O–O from 3.05 to 2.34 Å and 1 O–Se from 3.85 to 3.35 Å.", "The crystal's gap in r²SCAN is 4.56 eV, and the vacancy leaves 1.0 empty states in it, about 0.7 eV above the valence band, and 1.0 empty states about 0.1 eV above the valence band.", "Many real oxides, nitrides and halides trap a hole on one or two anions beside a cation's vacancy, and a functional without exact exchange tends to spread it. So such a vacancy's empty levels may lie much deeper in the gap, and nothing here shows that it is a shallow acceptor.", "A learned potential (PET-OMat) gave DFT its first guess, and found no other low minimum by pushing the atoms around this vacancy. From the undistorted crystal, DFT reached the same energy. Four further starting structures for DFT had a new bond between two of the vacancy's anions. Those gave no clearly lower form. Also relaxed: the same site from a starting structure with bonded anions, 0.14 eV higher (its largest move is O's 0.99 Å and its shortest new contact is O–O at 1.43 Å)."]}, "run_times": {"this_property": ["The learned potential PET-OMat, relaxations of a supercell with a vacancy (95 atoms, 1 defect position): 3.8 min on 16 vCPUs (AMD EPYC).", "r²SCAN relaxation in a fixed cell, 12 runs (9 k-points): from 61 s (96 atoms, 6 steps) to 5.2 min (95 atoms, spin-polarised, 15 steps) on 16 vCPUs (AMD EPYC), summing to 34 min.", "r²SCAN single point, 24 runs: from 16 s (24 atoms, 64 k-points) to 2.2 min (95 atoms, 16 k-points, spin-polarised) on 16 vCPUs (AMD EPYC), summing to 35 min.", "r²SCAN single point (24 atoms, 36 k-points): 16 s on 4 vCPUs (AMD EPYC).", "r²SCAN single point, 3 runs (95 atoms, 9 k-points, spin-polarised): 5.6 to 6.8 min each on 16 vCPUs (AMD EPYC), summing to 19 min.", "Together these used 24 vCPU-hours.", "Its runs, timed or not, include those on the perfect crystal, but not any shared ones behind its element's energy."]}}